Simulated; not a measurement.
{"formula": "BaGeSiS4", "space_group": "P2_1/m", "property": "Bader charges", "method": {"name": "r²SCAN+rVV10, with Bader's analysis of the density", "program": "our DFT code", "known_error": "In our tests on over 100 crystals, our DFT code's and VASP's mean charges of an element differed by 0.01 e in the median, and by about 0.3 e at most, in perchlorates, where our DFT code's match a calculation with all the electrons."}, "notes": ["Sites are numbered by element in the order of the structure's list, and are given only where an element's atoms differ by 0.05 e or more.", "A Bader charge is not an oxidation state: in a salt it's usually smaller, and in an alloy it also counts how the atoms share the space.", "Our own script averages the atoms' charges, and gives any maximum of the density on a bond between two like atoms of a non-metal or metalloid to those atoms.", "The remaining notes are on the crystal's structure and ground state.", "The gap in r²SCAN+rVV10 is typically 20 to 30% too narrow, by our tests."], "structure": {"cell": {"a": 7.403, "b": 6.544, "c": 7.725, "beta": 108.06}, "sites": [["Ba", "2e", 0.012, 0.25, 0.2469], ["Ge", "2e", 0.4877, 0.25, 0.2362], ["Si", "2e", 0.309, 0.25, 0.7721], ["S", "2e", 0.072, 0.25, 0.8646], ["S", "2e", 0.585, 0.25, 0.9694], ["S", "4f", 0.2856, 0.5049, 0.5933]], "relaxed_in": "r²SCAN+rVV10", "starting_structure": "a calculated one from the Alexandria database"}, "values": {"mean_charges_e": {"Ba": 1.53, "Ge": 0.86, "Si": 2.71, "S": -1.27}, "charges_of_unlike_sites_e": {"S1": -1.4, "S2": -1.21, "S3": -1.24}, "mean_basin_volumes_Å3": {"Ba": 26.6, "Ge": 21.4, "Si": 5.5, "S": 31.0}}, "ground_state": {"method": "r²SCAN+rVV10", "program": "our DFT code", "energy_above_hull_meV_per_atom": 30, "magnetic_order": "none"}, "run_times": {"this_property": ["Our DFT code, r²SCAN+rVV10 single point with Bader charges (14 atoms, 120 k-points): 11 s on 16 vCPUs (AMD EPYC)."]}}